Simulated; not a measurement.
{"formula": "Li2MoO3(TeO3)", "space_group": "P2_1/c", "property": "relaxed structure and formation energy", "method": {"name": "r²SCAN", "program": "dft", "known_error": "On oxides and halides in our tests, it missed measured formation enthalpies by 0.07 eV per atom and volumes by 1% on average. Its competing phases and elements may have used any of our builds. Put on one zero, their energies agreed within 0.13 meV per atom in nine of ten, but about one magnetic run in fifty ended in another state."}, "notes": ["A learned potential took the relaxation's first steps, and DFT finished it. No distortion of lower symmetry was looked for, except any that an order of spins or orbitals brings, so the crystal may be unstable against one.", "The values with spin–orbit coupling rest on a further run, with no atom moved. All the others leave it out.", "The hull is built from a list of measured and predicted phases of these elements, in the same method. Most of those were relaxed by a learned potential and then loosely by DFT, which in a few left the potential's cell as it was.", "In our tests the cohesive energies of 22 transition metals missed by 0.4 eV per atom on average, and a compound carries its elements' errors in proportion.", "A label such as Li1 counts that element's sites, in the structure's order.", "The formation energy is relative to bcc Li, bcc Mo, trigonal Te and O₂ molecules.", "Our list of phases has no other structure of this formula, so none was compared.", "In a wide-gap oxide of Ti, V, Nb, Ta, Mo or W, the gap in r²SCAN is typically 0 to 15% below the measured edge of absorption, by our tests."], "structure": {"cell": {"a": 5.378, "b": 13.071, "c": 8.437, "beta": 124.49}, "sites": [["Li", "4e", 0.0335, 0.0685, 0.2348], ["Li", "4e", 0.2606, 0.1458, 0.0169], ["Mo", "4e", 0.4736, 0.0892, 0.7545], ["Te", "4e", 0.1845, 0.7081, 0.9351], ["O", "4e", 0.1661, 0.055, 0.7675], ["O", "4e", 0.1943, 0.691, 0.71], ["O", "4e", 0.2179, 0.2495, 0.6908], ["O", "4e", 0.3025, 0.0209, 0.1627], ["O", "4e", 0.3107, 0.091, 0.5078], ["O", "4e", 0.3329, 0.6553, 0.4652]], "relaxed_in": "r²SCAN", "before_relaxation": {"source": "a measured one from the Crystallography Open Database", "space_group": "P2_1/c", "cell": {"a": 5.383, "b": 13.003, "c": 8.454, "beta": 124.62}, "sites": [["Li", "4e", 0.0323, 0.07, 0.2329], ["Li", "4e", 0.2581, 0.1476, 0.0164], ["Mo", "4e", 0.4702, 0.0897, 0.7528], ["Te", "4e", 0.1861, 0.7078, 0.9346], ["O", "4e", 0.1642, 0.0534, 0.7641], ["O", "4e", 0.1935, 0.6919, 0.7115], ["O", "4e", 0.2164, 0.2489, 0.6916], ["O", "4e", 0.3038, 0.0197, 0.1633], ["O", "4e", 0.3102, 0.0909, 0.5079], ["O", "4e", 0.3346, 0.6559, 0.4671]]}}, "values": {"formation_energy_eV_per_atom": -1.932, "energy_above_hull_meV_per_atom": 10, "cohesive_energy_eV_per_atom": 4.74, "band_gap_eV": 3.36, "gap_is_direct": false, "least_direct_gap_eV": 3.46, "density_g_per_cm3": 4.53, "volume_Å3_per_atom": 12.22, "magnetic_order": "none", "formation_energy_with_spin_orbit_eV_per_atom": -1.927, "band_gap_with_spin_orbit_eV": 3.34, "least_direct_gap_with_spin_orbit_eV": 3.42, "dimensions_of_bonding": 3, "is_polar": false, "nearest_neighbours_Å": {"Mo–O": 1.74, "Te–O": 1.87, "Li–O": 1.93}, "neighbours": {"Li1": "5 O (4 at 1.93 to 2.06 and 1 at 2.68 Å) [1 more O at 3.00 Å]", "Li2": "5 O at 1.98 to 2.21 Å", "Mo": "6 O (3 at 1.74 to 1.78 and 3 at 2.11 to 2.39 Å) [MoO₆ octahedron, uneven bonds, angles 75 to 105°]", "Te": "3 O (1 at 1.87, 1 at 1.91 and 1 at 1.94 Å) [TeO₃ trigonal pyramid]", "O1": "1 Mo at 1.78 Å and 2 Li at 1.93 and 2.21 Å", "O2": "1 Te at 1.94 Å, 1 Mo at 2.11 Å and 1 Li at 2.17 Å", "O3": "1 Te at 1.87 Å, 2 Li at 2.11 and 2.68 Å and 1 Mo at 2.39 Å", "O4": "1 Mo at 1.75 Å and 2 Li at 1.96 and 1.98 Å", "O5": "1 Mo at 1.74 Å and 1 Li at 1.93 Å", "O6": "1 Te at 1.91 Å, 2 Li at 2.06 and 2.11 Å and 1 Mo at 2.15 Å"}, "shortest_distances_of_other_pairs_Å": {"Li–Li": 2.9, "Li–Mo": 3.1}, "lowest_mixture_of_other_formulas": [{"formula": "Li2MoO4", "space_group": "R-3", "share_of_atoms": 0.7, "formation_energy_eV_per_atom": -2.323, "structure_is_from": "the Materials Project"}, {"formula": "TeO2", "space_group": "P4_32_12", "share_of_atoms": 0.3, "formation_energy_eV_per_atom": -1.056, "structure_is_from": "the Materials Project"}], "energy_above_that_mixture_meV_per_atom": 10}, "measured": ["Measured at 293 K: a = 5.383 Å, b = 13.003 Å, c = 8.454 Å and β = 124.62° (Nguyen and Halasyamani, Inorganic Chemistry, 2012; COD 4330275). The relaxed volume is 0.4% larger. In the measured cell, the relaxed fractional coordinates put every atom within 0.04 Å of its measured place.", "Measured: density 4.548 g/cm³ (X-ray density, X-ray structure determination).", "Measured: volume 12.17 Å³/atom (293 K, diffraction)."], "notes_on_the_results": {"notes": ["Through its 5 O, Li1 shares edges with 1 Li and 1 Te, and corners with 2 Li (Li–O–Li 107 to 120°) and 5 Mo. Through its 5 O, Li2 shares edges with 1 Li and 1 Mo, and corners with 2 Li (Li–O–Li 107 to 120°), 3 Mo and 3 Te. Through its 6 O, Mo shares an edge with 1 Li, and corners with 8 Li and 3 Te. Through its 3 O, Te shares an edge with 1 Li, and corners with 3 Li and 3 Mo.", "The relaxed crystal is itself among the listed phases, one from the Materials Project, and the Materials Project or the COD lists a sample in its space group.", "No moments survive from a start with parallel spins.", "The band gap is indirect, from Γ to a point near k = (0.07, 0.06, 0.43). The least direct gap lies at Γ. Here k is in the reciprocal axes of the conventional cell."]}, "run_times": {"relaxation_and_ground_state": ["The learned potential PET-MAD, first guess at the structure, which DFT may not use (40 atoms): 56 s on 4 vCPUs (AMD EPYC).", "r²SCAN single point, 2 runs (40 atoms): 29 s (20 k-points, spin-polarised) and 31 s (80 k-points) on 16 vCPUs (Intel Xeon).", "r²SCAN single point (40 atoms, 12 k-points): 11 s on 4 vCPUs (AMD EPYC).", "r²SCAN relaxation (40 atoms, 20 k-points, 8 steps): 40 s on 16 vCPUs (Intel Xeon).", "r²SCAN single point with band energies, 2 runs (40 atoms, 20 k-points): 28 s (bands at 28 k-points) and 39 s (bands at 80 k-points) on 16 vCPUs (Intel Xeon).", "r²SCAN+SOC single point with band energies (40 atoms, 12 k-points, bands at 13 k-points): 34 s on 16 vCPUs (Intel Xeon).", "Together these used 58 vCPU-minutes."]}}